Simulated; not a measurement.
{"formula": "SrNi2In5", "space_group": "Immm", "property": "electric field gradients and quadrupole couplings", "method": {"name": "r²SCAN", "program": "our DFT code", "known_error": "In our tests on 74 crystals, 83 quadrupole couplings of various elements lay typically 10% from the measured ones, and within 25% four times in five, though small ones can be far off."}, "notes": ["The gradients are for atoms at rest. Vzz is the tensor's principal value of largest size. A coupling is the size of eQVzz/h, for the isotope's tabulated quadrupole moment Q (Stone, IAEA, INDC(NDS)-0833, 2021). A site's number counts its element's sites in the structure's order.", "Spin–orbit coupling is left out, which can move the gradients at and beside In. In our tests it moved some heavy elements' by next to nothing, and Bi's in Bi₂Se₃ by over half.", "The gradient at Ni is less sure than the known error says. In our repeats of gradients over 0.3 × 10²¹ V/m² that passed our other checks, our DFT code's and VASP's sizes differed by over a quarter at 17 of 48 sites of Ni and 12 of 44 of Ir, against 4% of all others."], "caution": "Some of these results are doubtful; see the notes after them.", "values": {"sites": {"Sr": {"Vzz_1e21_V_per_m2": 3.66, "asymmetry": 0.24, "isotope": "87Sr", "quadrupole_coupling_size_MHz": 27.0, "highest_NQR_line_MHz": 4.48}, "Ni": {"Vzz_1e21_V_per_m2": 0.59, "asymmetry": 0.73, "isotope": "61Ni", "quadrupole_coupling_size_MHz": 2.29, "highest_NQR_line_MHz": 1.25}, "In1": {"Vzz_1e21_V_per_m2": -21.8, "asymmetry": 0.01, "Vzz_axis": "along c (towards a neighbouring Ni)", "isotope": "115In", "quadrupole_coupling_size_MHz": 407, "highest_NQR_line_MHz": 67.8}, "In2": {"Vzz_1e21_V_per_m2": -8.68, "asymmetry": 1.0, "isotope": "115In", "quadrupole_coupling_size_MHz": 162, "highest_NQR_line_MHz": 24.7}}}, "structure": {"cell": {"a": 4.336, "b": 7.605, "c": 10.721}, "sites": [["Sr", "2a", 0, 0, 0], ["Ni", "4j", 0.5, 0, 0.2677], ["In", "2d", 0.5, 0, 0.5], ["In", "8l", 0, 0.1981, 0.3419]], "relaxed_in": "r²SCAN", "starting_structure": "a calculated one from the Alexandria database"}, "ground_state": {"method": "r²SCAN", "program": "our DFT code", "energy_above_hull_meV_per_atom": 39, "magnetic_order": "none"}, "notes_on_the_results": {"notes": ["By Löwdin's projections, In1's p orbital along the axis of Vzz holds 0.83 electrons, and the two across it 0.63 each on average; In2's p orbital along the axis of Vzz holds 0.79 electrons, and the two across it 0.70 each on average. These counts move charge from anions to cations, so they compare only between sites with like neighbours, and to about 0.03 electron. In our tests such counts followed large changes of a gradient, but not always those of about 10%.", "At Sr and Ni, a coarser mesh of k-points may change the gradient by up to a quarter, or by 0.04 × 10²¹ V/m² where it is small.", "Where the asymmetry is near 1, Vzz's sign and axis say little."]}, "run_times": {"this_property": ["Our DFT code, r²SCAN single point with electric field gradients, 2 runs (8 atoms): 17 s (1,080 k-points) and 22 s (2,304 k-points) on 16 vCPUs (AMD EPYC).", "Our DFT code, r²SCAN single point (8 atoms, 540 k-points): 31 s on 4 vCPUs (AMD EPYC).", "Together these used 12 vCPU-minutes."]}}